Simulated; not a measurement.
{"formula": "GeTe", "space_group": "R3m", "property": "a dopant's or impurity's charge states, levels and formation energy", "of": {"defect": "Re on Ge's site"}, "series": ["Guests on Ge's site in GeTe (R3m)", "Re on Ge's site in different crystals"], "results": {"r²SCAN+rVV10": {"method": {"name": "r²SCAN+rVV10 supercell at one k-point, searched from several starting structures in PBEsol, corrected for its size, and set against HSE06's band edges, with the energies of the states that are stable or nearly so from a larger supercell of 100 atoms at four k-points", "program": "VASP 6.6.1 for the supercells and the alignment of the band edges, and our DFT code for the host's permittivities, gap in HSE06 and competing phases, with our own scripts for the search, the relaxations and the size correction", "known_error": "As it's run here, against 33 measured levels of 4d and 5d metals on a site (21 in Si or Ge), this method was 0.18 eV off on average, or 14% of the gap (35% at worst), and mostly too high, where guessing mid-gap is 26% off. Any that it didn't find in the gap (5) count as at its edge. That passed our mark. For impurities of all sorts it missed our pass mark in Ge, since it lacked over a fifth of the levels and it often mistook the change from one guest to another: 29 levels were 24% of the gap off on average, and mostly too high. The tests of the method as it's run here weren't blind: the calculation, and our rules for which values count, were refined after results on those cases had been seen, though nothing was fitted to them. Formation energies were checked only for 8 interstitial 3d metals in Si, and were 0.43 eV (16%) from measured ones on average, and mostly too low.", "formation_energies": "They are VASP's, all raised by 0.04 eV, which is our DFT code's difference from it on single points at a charge of 0, each with its own elements. That is because VASP's PAW files here are lighter."}, "values": {"host_band_gap_in_HSE06_eV": 0.72, "stable_charges": [2, 1, 0, -1], "transition_levels": [{"charges": "+2/+1", "above_valence_band_eV": 0.23, "below_conduction_band_eV": 0.49}, {"charges": "+1/0", "above_valence_band_eV": 0.36, "below_conduction_band_eV": 0.36}, {"charges": "0/-1", "above_valence_band_eV": 0.46, "below_conduction_band_eV": 0.26}], "formation_energy_with_fermi_level_at_valence_band_top_eV": {"+2": 2.55, "+1": 2.78, "0": 3.14, "-1": 3.6}, "formation_energy_with_fermi_level_in_mid_gap_eV": 3.14, "growth_for_these_energies": {"favours_the_defect": "most", "chemical_potentials_from_elements_at_0_K_eV": {"Re": -0.41, "Ge": 0.0}, "in_equilibrium_with": ["elemental Ge", "solid Re₂Te₅"]}, "unpaired_electrons": {"+2": 3, "+1": 2, "0": 1, "-1": 0}, "capture_of_a_carrier": {"check_of_the_relaxation_energy": {"method": "r²SCAN+rVV10 in VASP, on its own structures, corrected for each cell's size", "in_the_first_supercell_at_one_k_point_eV": 0.08, "in_100_atoms_with_four_k_points_eV": 0.08}, "charge_before": 1, "captures": "electron", "zero_phonon_line_eV": 0.36, "relaxation_energy_eV": 0.08, "mean_phonon_energy_meV": null, "huang_rhys_factor": null, "classical_barrier_to_nonradiative_capture_eV": null, "emission_peak_if_radiative_eV": 0.28, "emission_width_at_300_K_eV": 0.15}}, "bader_charges": {"method": "Bader's partition of r²SCAN+rVV10's density in our DFT code, on VASP's structures and spins, in units of e. They are usually much smaller than formal charges.", "by_the_cell's_charge": {"+2": {"guest": 0.53, "atom_that_it_replaces": 0.39, "nearest_neighbours": [{"element": "Te", "count": 6, "mean_charge": -0.33, "in_the_perfect_crystal": -0.39}]}, "+1": {"guest": 0.43, "atom_that_it_replaces": 0.39, "nearest_neighbours": [{"element": "Te", "count": 6, "mean_charge": -0.35, "in_the_perfect_crystal": -0.39}]}, "0": {"guest": 0.3, "atom_that_it_replaces": 0.39, "nearest_neighbours": [{"element": "Te", "count": 6, "mean_charge": -0.36, "in_the_perfect_crystal": -0.39}]}, "−1": {"guest": 0.17, "atom_that_it_replaces": 0.39, "nearest_neighbours": [{"element": "Te", "count": 6, "mean_charge": -0.36, "in_the_perfect_crystal": -0.39}]}}}, "second_code": {"method": "Our DFT code repeated the stable states in r²SCAN+rVV10 as single points on VASP's structures and spins, with its own PAW files and its own energies of the elements. It then searched each for a lower electronic state, with the spin free and the atoms held. The structures, the band edges, any change in a larger supercell and any hydrogen-like estimate are taken from the first calculation, so those aren't checked.", "levels_above_valence_band": {"(+2/+1)": {"VASP_eV": 0.23, "dft_eV": 0.23, "difference_as_percent_of_the_gap": -0.4}, "(+1/0)": {"VASP_eV": 0.36, "dft_eV": 0.36, "difference_as_percent_of_the_gap": 0.4}, "(0/−1)": {"VASP_eV": 0.46, "dft_eV": 0.47, "difference_as_percent_of_the_gap": 1.1}}, "formation_energy_from_the_elements_in_mid_gap": {"VASP_eV": 2.69, "dft_eV": 2.73, "difference_as_percent": 1.6}, "search_by_charge": {"+2": "It found no state more than 0.05 eV lower.", "+1": "It found no state more than 0.05 eV lower.", "0": "It found no state more than 0.05 eV lower.", "−1": "It found no state more than 0.05 eV lower."}}, "g0w0": {"method": "Our DFT code ran G₀W₀ from r²SCAN, without spin–orbit coupling, on the host's own cell, with a k-mesh of 6×6×6, and on the defect's closed shells, with the supercell's 50 sites and one k-point. A closed shell's quasiparticle gives the level with the atoms held, and our own code corrects that for the cell's size, taking its charge as a point. VASP's energy of the relaxation that follows is added where an electron leaves, and subtracted where one arrives. A level that takes several electrons at once is the mean of its steps. These levels weren't converged in the cell's size or checked against measurements, and a d or f level can depend strongly on the functional from which G₀W₀ starts.", "host's_gap_eV": 0.72, "levels": {"(0/−1)": {"r²SCAN+rVV10's_level_as_percent_of_HSE06's_gap": 63, "G₀W₀'s_level_above_its_valence_band_eV": 0.47, "as_percent_of_its_gap": 65, "steps": [{"from_charge": -1, "to_charge": 0, "G₀W₀'s_level_with_the_atoms_held_eV": 0.43, "r²SCAN+rVV10's_relaxation_energy_eV": 0.11, "change_in_a_larger_supercell_eV": -0.07}]}}}}, "HSE06": {"method": {"name": "HSE06 supercell at one k-point, with the atoms relaxed from where r²SCAN+rVV10 left them after a search in PBEsol, and corrected for its size, with r²SCAN+rVV10's changes of energy in a larger supercell of 100 atoms at four k-points", "program": "Our DFT code, after the semilocal runs in VASP 6.6.1, with our own scripts for the search, the relaxations and the size correction", "known_error": "As it's run here, against 33 measured levels of 4d and 5d metals on a site (21 in Si or Ge), this method was 0.12 eV off on average, or 10% of the gap (32% at worst), and mostly too high, where guessing mid-gap is 26% off. Any that it didn't find in the gap (6) count as at its edge. That passed our mark. For impurities of all sorts it missed our pass mark in Ge, since it lacked over a fifth of the levels and it often mistook the change from one guest to another: 30 levels were 24% of the gap off on average, and mostly too high. The tests of the method as it's run here weren't blind: the calculation, and our rules for which values count, were refined after results on those cases had been seen, though nothing was fitted to them."}, "values": {"host_band_gap_eV": 0.72, "stable_charges": [2, 1, 0, -1], "transition_levels": [{"charges": "+2/+1", "above_valence_band_eV": 0.17, "below_conduction_band_eV": 0.55}, {"charges": "+1/0", "above_valence_band_eV": 0.39, "below_conduction_band_eV": 0.33}, {"charges": "0/-1", "above_valence_band_eV": 0.54, "below_conduction_band_eV": 0.18}], "capture_of_a_carrier": {"check_of_the_relaxation_energy": {"method": "r²SCAN+rVV10 in VASP, on its own structures, corrected for each cell's size", "in_the_first_supercell_at_one_k_point_eV": 0.07, "in_100_atoms_with_four_k_points_eV": 0.08}, "charge_before": 0, "captures": "hole", "zero_phonon_line_eV": 0.39, "relaxation_energy_eV": 0.09, "mean_phonon_energy_meV": null, "huang_rhys_factor": null, "classical_barrier_to_nonradiative_capture_eV": null, "emission_peak_if_radiative_eV": 0.29, "emission_width_at_300_K_eV": 0.16}}}, "DD-RSH-CAM": {"method": {"name": "DD-RSH-CAM supercell at one k-point, with the atoms relaxed from where r²SCAN+rVV10 left them after a search in PBEsol, and corrected for its size, with r²SCAN+rVV10's changes of energy in a larger supercell of 100 atoms at four k-points", "program": "Our DFT code, after the semilocal runs in VASP 6.6.1, with our own scripts for the search, the relaxations and the size correction", "known_error": "As it's run here, against 31 measured levels of 4d and 5d metals on a site (21 in Si or Ge), this method was 0.17 eV off on average, or 13% of the gap (32% at worst), and mostly too high, where guessing mid-gap is 25% off. Any that it didn't find in the gap (6) count as at its edge. That passed our mark. It gave no value for 2 more. For impurities of all sorts it missed our pass mark in Ge, since it lacked over a fifth of the levels and it often mistook the change from one guest to another: 30 levels were 23% of the gap off on average, and mostly too high. The tests of the method as it's run here weren't blind: the calculation, and our rules for which values count, were refined after results on those cases had been seen, though nothing was fitted to them."}, "values": {"host_band_gap_eV": 0.54, "stable_charges": [2, 1, 0, -1], "transition_levels": [{"charges": "+2/+1", "above_valence_band_eV": 0.12, "below_conduction_band_eV": 0.41}, {"charges": "+1/0", "above_valence_band_eV": 0.31, "below_conduction_band_eV": 0.22}, {"charges": "0/-1", "above_valence_band_eV": 0.42, "below_conduction_band_eV": 0.12}], "capture_of_a_carrier": {"check_of_the_relaxation_energy": {"method": "r²SCAN+rVV10 in VASP, on its own structures, corrected for each cell's size", "in_the_first_supercell_at_one_k_point_eV": 0.07, "in_100_atoms_with_four_k_points_eV": 0.08}, "charge_before": 0, "captures": "hole", "zero_phonon_line_eV": 0.31, "relaxation_energy_eV": 0.09, "mean_phonon_energy_meV": null, "huang_rhys_factor": null, "classical_barrier_to_nonradiative_capture_eV": null, "emission_peak_if_radiative_eV": 0.23, "emission_width_at_300_K_eV": 0.16}}}}, "agreement": "The functionals r²SCAN+rVV10, HSE06 and DD-RSH-CAM agree that this defect can turn positive (a donor level) or negative (an acceptor level), and that it is stable at a charge of +2, +1, 0 and −1. A level counts here however deep it is, and needn't dope the crystal. Of the levels that can be compared, (0/−1) differs most: r²SCAN+rVV10, HSE06 and DD-RSH-CAM put it 64%, 75% and 78% of the way up their gaps, and differ by 14% of the gap. These results aren't independent: the hybrids start from r²SCAN+rVV10's structures and spins, or from each other's, and try no other charge, and r²SCAN+rVV10 takes HSE06's band edges.", "formation_energy_from_the_elements_in_mid_gap": {"about": "The guest comes from its element at 0 K, and any atom that it replaces returns to its own, so no compound limits their chemical potentials. The Fermi level is in the middle of HSE06's gap, and each method has its own lowest charge there. The elements have r²SCAN's structures and magnetic orders in each method, but for weak moments and moves worth under 0.05 eV, and any change that r²SCAN found in a larger supercell is added in each. Unless it's noted otherwise, the r²SCAN and rev-vdW-DF2 values are VASP's, shifted by our DFT code's difference from it on single points in r²SCAN. The HSE06 value comes from the same code and supercells as its levels, with no dispersion forces. The rev-vdW-DF2 value comes from single points in VASP on r²SCAN's structures and spins, at each charge within 0.5 eV of the lowest in r²SCAN. HSE06's and rev-vdW-DF2's formation energies haven't been checked against measurements. The charge in mid-gap is 0 in r²SCAN+rVV10, +1 in HSE06, 0 in rev-vdW-DF2. HSE06's value rests on elemental Re, and a hybrid is poorly suited to a metal with partly filled d bands.", "r²SCAN+rVV10": {"program": "VASP, shifted towards our DFT code", "charge": 0, "energy_eV": 2.73}, "HSE06": {"program": "our DFT code", "charge": 1, "energy_eV": 2.52, "by_charge_with_fermi_level_at_valence_band_top_eV": {"+2": 1.99, "+1": 2.16, "0": 2.55, "−1": 3.09}}, "rev-vdW-DF2": {"program": "VASP, shifted towards our DFT code", "charge": 0, "energy_eV": 3.13}, "agreement": {"on_the_sign": "they agree", "spread_eV": 0.61, "spread_as_percent_of_the_mean_size": 22}}, "explaining_quantities": {"about": "These are for the first supercell, and the charges that came out stable, except those whose energy is only an estimate. Each functional relaxes from the last one's structure, and stops once it's predicted to gain under 8 meV more (16 in r²SCAN, after its first step), so distances may be a few hundredths of an Å off its own minimum, or still the last one's. One k-point can split bonds that should be equal, by as much as 6% for a soft centre in a narrow gap, and so a splitting of that size doesn't show a real distortion. A guest's move off its site may be false too. Orbitals are Kohn–Sham ones at the supercell's one k-point, which misses the band edges, and count from that functional's own valence-band top with no correction for the cell's charge, so they aren't transition levels. The nearest atoms needn't all be bonded.", "host_band_edges_on_r²SCAN+rVV10's_structure_with_the_mean_potentials_aligned": {"r²SCAN+rVV10": {"valence_band_top_eV": 0.0, "conduction_band_bottom_eV": 0.52}, "HSE06": {"valence_band_top_eV": -0.11, "conduction_band_bottom_eV": 0.61}}, "host_static_permittivity_in_r²SCAN_principal_values": [39.2, 105.8, 105.8], "r²SCAN+rVV10": {"moments_and_shares": "within VASP's atomic spheres", "nearest_atoms_of_the_replaced_atom_Å": {"Te": [2.8, 2.86, 2.86, 3.17, 3.18, 3.23]}, "by_charge": {"+2": {"nearest_atoms_Å": {"Te": [2.73, 2.74, 2.75, 2.81, 2.81, 2.86]}, "guest_off_its_site_Å": 0.33, "largest_move_of_a_host_atom_Å": 0.31, "the_cell's_moment_μB": 3, "moment_on_the_guest_μB": 2.04, "highest_filled_orbital": {"eV": -0.36, "percent_on_the_guest": 13}, "lowest_empty_orbital": {"eV": 0.25, "percent_on_the_guest": 64}}, "+1": {"nearest_atoms_Å": {"Te": [2.71, 2.73, 2.73, 2.82, 2.82, 2.91]}, "guest_off_its_site_Å": 0.26, "largest_move_of_a_host_atom_Å": 0.3, "the_cell's_moment_μB": 2, "moment_on_the_guest_μB": 1.49, "highest_filled_orbital": {"eV": 0.01, "percent_on_the_guest": 58}, "lowest_empty_orbital": {"eV": 0.42, "percent_on_the_guest": 64}}, "0": {"nearest_atoms_Å": {"Te": [2.65, 2.72, 2.72, 2.83, 2.83, 2.93]}, "guest_off_its_site_Å": 0.22, "largest_move_of_a_host_atom_Å": 0.29, "the_cell's_moment_μB": 1, "moment_on_the_guest_μB": 0.83, "highest_filled_orbital": {"eV": 0.1, "percent_on_the_guest": 58}, "lowest_empty_orbital": {"eV": 0.61, "percent_on_the_guest": 57}}, "-1": {"nearest_atoms_Å": {"Te": [2.64, 2.68, 2.68, 2.84, 2.84, 2.92]}, "guest_off_its_site_Å": 0.15, "largest_move_of_a_host_atom_Å": 0.27, "the_cell's_moment_μB": 0, "highest_filled_orbital": {"eV": 0.2, "percent_on_the_guest": 60}, "lowest_empty_orbital": {"eV": 0.74, "percent_on_the_guest": 13}}}}, "HSE06": {"moments_and_shares": "Hirshfeld's and Voronoi's, in our DFT code", "nearest_atoms_of_the_replaced_atom_Å": {"Te": [2.8, 2.86, 2.86, 3.18, 3.18, 3.23]}, "by_charge": {"+2": {"nearest_atoms_Å": {"Te": [2.74, 2.74, 2.75, 2.79, 2.8, 2.83]}, "guest_off_its_site_Å": 0.35, "largest_move_of_a_host_atom_Å": 0.32, "the_cell's_moment_μB": 3, "moment_on_the_guest_μB": 2.12, "highest_filled_orbital": {"eV": -0.46, "percent_on_the_guest": 5}, "lowest_empty_orbital": {"eV": 0.6, "percent_on_the_guest": 46}}, "+1": {"nearest_atoms_Å": {"Te": [2.72, 2.73, 2.73, 2.8, 2.81, 2.87]}, "guest_off_its_site_Å": 0.3, "largest_move_of_a_host_atom_Å": 0.3, "the_cell's_moment_μB": 2, "moment_on_the_guest_μB": 1.53, "highest_filled_orbital": {"eV": -0.16, "percent_on_the_guest": 36}, "lowest_empty_orbital": {"eV": 0.84, "percent_on_the_guest": 40}}, "0": {"nearest_atoms_Å": {"Te": [2.66, 2.71, 2.71, 2.82, 2.82, 2.9]}, "guest_off_its_site_Å": 0.23, "largest_move_of_a_host_atom_Å": 0.29, "the_cell's_moment_μB": 1, "moment_on_the_guest_μB": 0.82, "highest_filled_orbital": {"eV": -0.01, "percent_on_the_guest": 38}, "lowest_empty_orbital": {"eV": 0.94, "percent_on_the_guest": 8}}, "-1": {"nearest_atoms_Å": {"Te": [2.64, 2.67, 2.67, 2.82, 2.82, 2.89]}, "guest_off_its_site_Å": 0.17, "largest_move_of_a_host_atom_Å": 0.29, "the_cell's_moment_μB": 0, "highest_filled_orbital": {"eV": 0.11, "percent_on_the_guest": 40}, "lowest_empty_orbital": {"eV": 1.04, "percent_on_the_guest": 6}}}}, "DD-RSH-CAM": {"moments_and_shares": "Hirshfeld's and Voronoi's, in our DFT code", "nearest_atoms_of_the_replaced_atom_Å": {"Te": [2.81, 2.87, 2.87, 3.17, 3.17, 3.22]}, "by_charge": {"+2": {"nearest_atoms_Å": {"Te": [2.74, 2.74, 2.77, 2.81, 2.81, 2.84]}, "guest_off_its_site_Å": 0.33, "largest_move_of_a_host_atom_Å": 0.31, "the_cell's_moment_μB": 3, "moment_on_the_guest_μB": 2.18, "highest_filled_orbital": {"eV": -0.46, "percent_on_the_guest": 4}, "lowest_empty_orbital": {"eV": 0.45, "percent_on_the_guest": 46}}, "+1": {"nearest_atoms_Å": {"Te": [2.71, 2.73, 2.73, 2.81, 2.81, 2.88]}, "guest_off_its_site_Å": 0.27, "largest_move_of_a_host_atom_Å": 0.3, "the_cell's_moment_μB": 2, "moment_on_the_guest_μB": 1.55, "highest_filled_orbital": {"eV": -0.13, "percent_on_the_guest": 38}, "lowest_empty_orbital": {"eV": 0.63, "percent_on_the_guest": 39}}, "0": {"nearest_atoms_Å": {"Te": [2.65, 2.71, 2.71, 2.81, 2.82, 2.89]}, "guest_off_its_site_Å": 0.22, "largest_move_of_a_host_atom_Å": 0.3, "the_cell's_moment_μB": 1, "moment_on_the_guest_μB": 0.86, "highest_filled_orbital": {"eV": 0.0, "percent_on_the_guest": 39}, "lowest_empty_orbital": {"eV": 0.73, "percent_on_the_guest": 8}}, "-1": {"nearest_atoms_Å": {"Te": [2.64, 2.67, 2.67, 2.82, 2.82, 2.9]}, "guest_off_its_site_Å": 0.15, "largest_move_of_a_host_atom_Å": 0.29, "the_cell's_moment_μB": 0, "highest_filled_orbital": {"eV": 0.08, "percent_on_the_guest": 40}, "lowest_empty_orbital": {"eV": 0.82, "percent_on_the_guest": 6}}}}}, "structure": {"host": {"relaxed_in": "r²SCAN+rVV10", "relaxed_by": "our DFT code", "cell": {"a": 4.171, "c": 10.808}, "sites": [["Ge", "3a", 0, 0, 0], ["Te", "3a", 0, 0, 0.4678]], "starting_structure": "a calculated one from the Materials Project"}, "defect_in_r²SCAN+rVV10": {"supercell_vectors_Å": [[0.0, 0.0, -10.808], [10.428, 6.021, -3.603], [0.0, -12.042, -3.603]], "the_16_nearest_atoms_from_the_guest_by_charge_Å": {"+2": [["Te", 0.03, 2.24, 1.57], ["Te", 1.95, -1.1, 1.57], ["Te", -1.91, -1.1, 1.64], ["Te", 0.0, -2.26, -1.66], ["Te", -1.96, 1.13, -1.66], ["Te", 1.97, 1.14, -1.73], ["Ge", 2.04, -1.23, -3.29], ["Ge", -0.05, 2.39, -3.29], ["Ge", -2.14, -1.23, -3.3], ["Ge", 2.1, 3.59, 0.28], ["Ge", 4.16, 0.02, 0.28], ["Ge", -2.15, 3.57, 0.3], ["Ge", 2.02, -3.65, 0.29], ["Ge", -4.2, 0.0, 0.29], ["Ge", -2.1, -3.64, 0.29], ["Ge", 2.04, 1.18, 3.95]], "+1": [["Te", -1.89, -1.1, 1.6], ["Te", 0.08, 2.26, 1.53], ["Te", 2.0, -1.07, 1.53], ["Te", -1.9, 1.16, -1.73], ["Te", 0.06, -2.22, -1.74], ["Te", 1.99, 1.14, -1.79], ["Ge", -0.01, 2.42, -3.36], ["Ge", -2.09, -1.21, -3.36], ["Ge", 2.09, -1.22, -3.38], ["Ge", -2.09, 3.59, 0.25], ["Ge", -4.16, -0.02, 0.24], ["Ge", -2.1, -3.6, 0.24], ["Ge", 2.06, -3.62, 0.25], ["Ge", 2.12, 3.62, 0.21], ["Ge", 4.19, 0.02, 0.21], ["Ge", -0.01, -2.38, 3.87]], "0": [["Te", -1.87, -1.08, 1.54], ["Te", 0.09, 2.27, 1.49], ["Te", 2.01, -1.06, 1.49], ["Te", -1.84, 1.19, -1.8], ["Te", 0.11, -2.19, -1.8], ["Te", 1.98, 1.14, -1.84], ["Ge", -2.04, -1.18, -3.4], ["Ge", -4.14, -0.03, 0.22], ["Ge", -2.1, -3.57, 0.22], ["Ge", -2.06, 3.62, 0.21], ["Ge", 2.11, -3.6, 0.22], ["Ge", 4.21, 0.02, 0.18], ["Ge", 2.13, 3.63, 0.18], ["Ge", 2.13, -1.19, -3.44], ["Ge", 0.03, 2.45, -3.44], ["Ge", 0.0, -2.36, 3.81]], "-1": [["Te", -1.89, -1.09, 1.49], ["Te", 0.05, 2.25, 1.46], ["Te", 1.97, -1.08, 1.46], ["Te", 0.04, -2.13, -1.87], ["Te", -1.83, 1.1, -1.87], ["Te", 1.93, 1.12, -1.89], ["Ge", -2.13, -3.58, 0.18], ["Ge", -4.16, -0.06, 0.18], ["Ge", 2.14, -3.59, 0.19], ["Ge", -2.04, 3.65, 0.19], ["Ge", 4.19, -0.03, 0.14], ["Ge", 2.07, 3.64, 0.14], ["Ge", -2.07, -1.19, -3.51], ["Ge", 0.01, 2.45, -3.5], ["Ge", 2.12, -1.21, -3.5], ["Ge", -0.01, -2.38, 3.74]]}}}, "notes": {"on all the methods": ["Charges from +5 to −1 were calculated, in a supercell of 50 atoms whose images lie 10.8 Å apart. There, at one mean-value k-point, away from Γ, VASP relaxed 56 defect structures with PBEsol, and then, with r²SCAN+rVV10, the best at each charge that the defect held. A relaxation stops, often at its first step in the second functional, once it is predicted to gain under 4 meV more in the first or 8 meV in the second (16 after its first step), and that gain is counted. One that runs out of steps may have up to 50 meV left. The size correction (after Kumagai and Oba) uses a static permittivity of 39 to 106 by axis. Of the structures in PBEsol, 16 began from random distortions, at charges of +2, +1, 0 and −1. Where PBEsol left other forms near the best there, the lowest few were relaxed in r²SCAN+rVV10 too. That stage found no clearly lower state that is counted.", "Only the nearest neighbours are listed, so longer bonds may be left out.", "Every value leaves out spin–orbit coupling, which in r²SCAN+rVV10 narrows the host's gap by 0.10 eV (20%). It is strong in the 5d shell of Re, so any level or spin that involves that shell is less sure.", "The host was relaxed with its symmetry kept. On a coarser k-mesh that both codes took, VASP's gap with the supercell's PAW files differs from our DFT code's in HSE06 by −0.020 eV (−2.7%), and in DD-RSH-CAM by +0.030 eV (+5.5%).", "DD-RSH-CAM's share of exact exchange comes from the electronic permittivity in r²SCAN, and wasn't made self-consistent. Fitted to the screening in the random-phase approximation on r²SCAN's bands, its inverse range is 1.21 Å⁻¹.", "The search can still miss a lower structure. In 91 settled defects of a random sample, twelve further random starting structures at each charge that they held lowered the least energy at some Fermi level by over 0.1 eV in 11, in r²SCAN's first supercell. The median of those falls was 0.4 eV (17% of the gap), and the largest 1.9 eV. Counting unstable charges too, 27 of 424 states fell by over 0.1 eV. This record's values include no such further random structures.", "To scale any error here, 0.1 eV is 14% of this crystal's gap in HSE06. The tests and other runs of ours that the methods' notes cite mostly used earlier builds of the programs."], "on r²SCAN+rVV10": ["Aligned by the mean electrostatic potential, HSE06's valence-band top lies 0.11 eV below r²SCAN+rVV10's, and its conduction-band bottom 0.09 eV above r²SCAN+rVV10's, whose gap is 0.52 eV with the supercell's settings. Unless it is said below, a deep level stays put while those edges move, so its depth changes by that edge's shift.", "With r²SCAN+rVV10, VASP also relaxed the states that are stable or nearly so in a larger supercell, of 100 atoms whose images lie 14.0 Å apart, and corrected them likewise. That changed their energies by −0.25 eV at +2, −0.19 eV at +1, −0.17 eV at 0 and −0.24 eV at −1. In that cell they and the perfect crystal were last relaxed with four k-points in place of one, which by itself changed their energies by up to 0.11 eV. One k-point had distorted the perfect crystal there, by 0.06 Å (root mean square), which the four undid. The first supercell keeps such a distortion, of 0.04 Å in r²SCAN+rVV10, so its structures are less sure. The results include those changes, while the structures and the relaxation that follows a capture are the first cell's. Any other charge takes the change of the nearest one that was repeated. Counting from the valence-band top, the first cell alone gave (+2/+1) at 0.18 eV; (+1/0) at 0.34 eV; (0/−1) at 0.53 eV. A still larger cell might move the formation energy by up to as much again, either way.", "At a charge of +2, with three unpaired electrons and 81% of the atoms' spin on one Re, it has 6 Te at 2.73 to 2.86 Å, where Ge had 6 Te at 2.81 to 3.23 Å, and lies 0.3 Å off the site. At a charge of +1, with two unpaired electrons and 83% of the atoms' spin on one Re, it has 6 Te at 2.71 to 2.91 Å, where Ge had 6 Te at 2.81 to 3.23 Å, and lies 0.3 Å off the site. At a charge of 0, with one unpaired electron and 86% of the atoms' spin on one Re, it has 6 Te at 2.65 to 2.93 Å, where Ge had 6 Te at 2.81 to 3.23 Å. At a charge of −1, it has 6 Te at 2.64 to 2.92 Å, where Ge had 6 Te at 2.81 to 3.23 Å.", "At a charge of +1 the defect can capture an electron from the conduction-band bottom, which frees 0.36 eV. The atoms then move, by 1.8 amu^½ Å in mass-weighted distance, and give 0.08 eV to phonons, so the emission peaks at 0.28 eV. Of that relaxation, 0.03 eV is the correction for the cell's size, mostly for the ions' polarisation beyond it. The motion and its forces are only those within the cell. They relax too little within the cell for the phonons' energy to be told from noise, but by a classical estimate the band is 0.15 eV wide at half its height at 300 K. As it came, that energy is 14 meV, for a Huang–Rhys factor of 5.4, which is only for information. The two states' parabolas cross 0.25 eV up, which is the classical barrier to capture without light. Any error in HSE06's gap passes into these energies. This isn't the light of a transition within Re's own d or f shells, which wasn't calculated. With so little relaxation the barrier can't be told from noise either. In our tests of an earlier version of this method in GaN, emission peaks were 0.15 to 0.9 eV too low, or 4 to 26% of its gap.", "Where Re has a partly filled d or f shell, its levels are less sure, since r²SCAN misplaces such a shell. That near the valence-band top, and at so high a charge, (+2/+1) may not lie in the gap at all, given the error of the correction for the cell's size.", "The charges +1 and 0 are stable by 0.06 eV at most, which is within this method's error, so they may not all be stable.", "The chemical potentials rest on energies at 0 K in r²SCAN+rVV10, by our DFT code, of the elements, the host and any competing phases, each relaxed within its symmetry and searched for lower magnetic states in small cells. Those phases were picked from lists of known and predicted crystals by earlier calculations and learned potentials' estimates, so one may have been missed. Unmeasured cells that seem to be only the host with a little of the guest weren't counted."], "on HSE06": ["Our DFT code then relaxed the perfect cell and four of the defect's structures in HSE06, on the same lattice but without dispersion forces. The perfect cell's atoms moved by up to 0.01 Å, which gained 0.01 eV, and the defect's structures were given the same moves beforehand. The valence-band top and the gap of 0.72 eV are HSE06's by our DFT code for the crystal's own cell, whose atoms were relaxed likewise, but on a k-mesh and with its symmetry kept. That hardly changed the gap.", "At each structure's end our DFT code searched for a lower electronic state, with the net spin free. The atoms were held in that search, so it can miss a state that is lower only once they have moved. For the states that count it found none more than 0.03 eV lower.", "With r²SCAN+rVV10, VASP also relaxed the states that are stable or nearly so in a larger supercell, of 100 atoms whose images lie 14.0 Å apart, and corrected them likewise. That changed their energies by −0.25 eV at +2, −0.19 eV at +1, −0.17 eV at 0 and −0.24 eV at −1. In that cell they and the perfect crystal were last relaxed with four k-points in place of one, which by itself changed their energies by up to 0.11 eV. One k-point had distorted the perfect crystal there, by 0.06 Å (root mean square), which the four undid. The first supercell keeps such a distortion, of 0.04 Å in r²SCAN+rVV10, so its structures are less sure. HSE06 wasn't run in that cell, and its energies at those charges are given the same changes. Any other charge takes the change of the nearest one that was repeated.", "As the Fermi level rises through the gap, the defect's charge goes from +2 to +1, then 0, then −1. (+2/+1) lies 0.17 eV above the valence-band top and 0.55 eV below the conduction-band bottom. (+1/0) lies 0.39 eV above the valence-band top and 0.33 eV below the conduction-band bottom. (0/−1) lies 0.54 eV above the valence-band top and 0.18 eV below the conduction-band bottom.", "Counting from the valence-band top, the study from r²SCAN+rVV10's energies, in the same gap, has (+2/+1) at 0.23 eV; (+1/0) at 0.36 eV; (0/−1) at 0.46 eV.", "At a charge of +2, with three unpaired electrons and 71% of the atoms' spin on one Re, it has 6 Te at 2.74 to 2.83 Å, where Ge had 6 Te at 2.81 to 3.24 Å, and lies 0.4 Å off the site. At a charge of +1, with two unpaired electrons and 76% of the atoms' spin on one Re, it has 6 Te at 2.72 to 2.87 Å, where Ge had 6 Te at 2.81 to 3.24 Å, and lies 0.3 Å off the site. At a charge of 0, with one unpaired electron and 77% of the atoms' spin on one Re, it has 6 Te at 2.66 to 2.90 Å, where Ge had 6 Te at 2.81 to 3.24 Å. At a charge of −1, it has 6 Te at 2.64 to 2.89 Å, where Ge had 6 Te at 2.81 to 3.24 Å.", "The defect's own relaxation in HSE06 gained 0.01 eV at +2, 0.01 eV at +1, 0.01 eV at 0 and 0.02 eV at −1.", "At a charge of 0 the defect can capture a hole from the valence-band top, which frees 0.39 eV. The atoms then move, by 2.3 amu^½ Å in mass-weighted distance, and give 0.09 eV to phonons, so the emission peaks at 0.29 eV. Of that relaxation, 0.03 eV is the correction for the cell's size, mostly for the ions' polarisation beyond it. The motion and its forces are only those within the cell. They relax too little within the cell for the phonons' energy to be told from noise, but by a classical estimate the band is 0.16 eV wide at half its height at 300 K. As it came, that energy is 15 meV, for a Huang–Rhys factor of 6.2, which is only for information. The two states' parabolas cross 0.23 eV up, which is the classical barrier to capture without light. Any error in HSE06's gap passes into these energies. This isn't the light of a transition within Re's own d or f shells, which wasn't calculated. With so little relaxation the barrier can't be told from noise either. This hybrid's light, as it's calculated here, wasn't checked against measurement.", "Where Re has a partly filled d or f shell, its levels are less sure, since its starting structures and spins come from semilocal functionals, and a hybrid too can misplace such a shell. That near the valence-band top, and at so high a charge, (+2/+1) may not lie in the gap at all, given the error of the correction for the cell's size.", "The charges +1 and 0 are stable by 0.11 eV at most, which is within this method's error, so they may not all be stable."], "on DD-RSH-CAM": ["Our DFT code then relaxed the perfect cell and four of the defect's structures in DD-RSH-CAM, on the same lattice but without dispersion forces. The perfect cell's atoms moved by up to 0.01 Å, which gained 0.01 eV, and the defect's structures were given the same moves beforehand. The valence-band top and the gap of 0.54 eV are DD-RSH-CAM's by our DFT code for the crystal's own cell, whose atoms were relaxed likewise, but on a k-mesh and with its symmetry kept. That narrowed the gap by 0.01 eV. DD-RSH-CAM's share of exact exchange falls from 100% at short range to 3% at long range, which is the inverse of the crystal's electronic permittivity, and is half way between at 0.4 Å.", "At each structure's end our DFT code searched for a lower electronic state, with the net spin free. The atoms were held in that search, so it can miss a state that is lower only once they have moved. For the states that count it found none more than 0.03 eV lower.", "With r²SCAN+rVV10, VASP also relaxed the states that are stable or nearly so in a larger supercell, of 100 atoms whose images lie 14.0 Å apart, and corrected them likewise. That changed their energies by −0.25 eV at +2, −0.19 eV at +1, −0.17 eV at 0 and −0.24 eV at −1. In that cell they and the perfect crystal were last relaxed with four k-points in place of one, which by itself changed their energies by up to 0.11 eV. One k-point had distorted the perfect crystal there, by 0.06 Å (root mean square), which the four undid. The first supercell keeps such a distortion, of 0.04 Å in r²SCAN+rVV10, so its structures are less sure. DD-RSH-CAM wasn't run in that cell, and its energies at those charges are given the same changes. Any other charge takes the change of the nearest one that was repeated.", "As the Fermi level rises through the gap, the defect's charge goes from +2 to +1, then 0, then −1. (+2/+1) lies 0.12 eV above the valence-band top and 0.41 eV below the conduction-band bottom. (+1/0) lies 0.31 eV above the valence-band top and 0.22 eV below the conduction-band bottom. (0/−1) lies 0.42 eV above the valence-band top and 0.12 eV below the conduction-band bottom.", "Counting from the valence-band top, the study from r²SCAN+rVV10's energies, in HSE06's gap of 0.7 eV, has (+2/+1) at 0.23 eV; (+1/0) at 0.36 eV; (0/−1) at 0.46 eV. That puts (+2/+1) 0.49 eV, (+1/0) 0.36 eV and (0/−1) 0.26 eV below HSE06's conduction-band bottom.", "At a charge of +2, with three unpaired electrons and 73% of the atoms' spin on one Re, it has 6 Te at 2.74 to 2.84 Å, where Ge had 6 Te at 2.82 to 3.22 Å, and lies 0.3 Å off the site. At a charge of +1, with two unpaired electrons and 78% of the atoms' spin on one Re, it has 6 Te at 2.71 to 2.88 Å, where Ge had 6 Te at 2.82 to 3.22 Å, and lies 0.3 Å off the site. At a charge of 0, with one unpaired electron and 77% of the atoms' spin on one Re, it has 6 Te at 2.65 to 2.89 Å, where Ge had 6 Te at 2.82 to 3.22 Å. At a charge of −1, it has 6 Te at 2.64 to 2.90 Å, where Ge had 6 Te at 2.82 to 3.22 Å.", "The defect's own relaxation in DD-RSH-CAM gained 0.01 eV at +2, 0.01 eV at +1, 0.01 eV at 0 and 0.01 eV at −1.", "At a charge of 0 the defect can capture a hole from the valence-band top, which frees 0.31 eV. The atoms then move, by 1.9 amu^½ Å in mass-weighted distance, and give 0.09 eV to phonons, so the emission peaks at 0.23 eV. Of that relaxation, 0.03 eV is the correction for the cell's size, mostly for the ions' polarisation beyond it. The motion and its forces are only those within the cell. They relax too little within the cell for the phonons' energy to be told from noise, but by a classical estimate the band is 0.16 eV wide at half its height at 300 K. As it came, that energy is 15 meV, for a Huang–Rhys factor of 5.6, which is only for information. The two states' parabolas cross 0.15 eV up, which is the classical barrier to capture without light. Any error in DD-RSH-CAM's gap passes into these energies. This isn't the light of a transition within Re's own d or f shells, which wasn't calculated. With so little relaxation the barrier can't be told from noise either. This hybrid's light, as it's calculated here, wasn't checked against measurement.", "Where Re has a partly filled d or f shell, its levels are less sure, since its starting structures and spins come from semilocal functionals, and a hybrid too can misplace such a shell. That near the valence-band top, and at so high a charge, (+2/+1) may not lie in the gap at all, given the error of the correction for the cell's size.", "The charges +1 and 0 are stable by 0.10 eV at most, which is within this method's error, so they may not all be stable."]}, "run_times": ["HSE06 single point, with a search for lower states, in our DFT code (50 atoms): 11 s on one H200.", "HSE06 relaxation, with a search for lower states, in our DFT code (50 atoms): 14 s on one H200.", "HSE06 band edges of the host in our DFT code, 2 runs (2 atoms): 5 to 11 s each on 16 vCPUs (AMD EPYC, Intel Xeon).", "HSE06 relaxation of the host's own cell in our DFT code (2 atoms): 12 s on 8 vCPUs (AMD EPYC).", "HSE06 relaxation, with a search for lower states, in our DFT code, 4 runs (50 atoms): 556 to 1,182 s each on 8 vCPUs (AMD EPYC).", "DD-RSH-CAM single point, with a search for lower states, in our DFT code (50 atoms): 24 s on one H200.", "DD-RSH-CAM relaxation, with a search for lower states, in our DFT code (50 atoms): 16 s on one H200.", "DD-RSH-CAM band edges of the host in our DFT code, 2 runs (2 atoms): 7 to 8 s each on 16 vCPUs (AMD EPYC).", "DD-RSH-CAM relaxation of the host's own cell in our DFT code (2 atoms): 9 s on 8 vCPUs (AMD EPYC).", "DD-RSH-CAM relaxation, with a search for lower states, in our DFT code, 4 runs (50 atoms): 452 to 1,169 s each on 8 vCPUs (AMD EPYC, Intel Xeon).", "HSE06 single point, with a search for lower states, in our DFT code (50 atoms): 1,431 s on 8 vCPUs (Intel Xeon).", "DD-RSH-CAM single point, with a search for lower states, in our DFT code (50 atoms): 835 s on 8 vCPUs (AMD EPYC).", "HSE06 single point of a reference in our DFT code, 2 runs (2 atoms): 20 s each on 8 vCPUs (AMD EPYC).", "r²SCAN+rVV10 single point, with a search for lower states, in our DFT code, 5 runs (50 atoms): 39 to 224 s each on 8 vCPUs (AMD EPYC, Intel Xeon).", "r²SCAN+rVV10 single point of a reference in our DFT code, 2 runs (2 atoms): 3 to 6 s each on 8 vCPUs (AMD EPYC).", "G₀W₀ of the host in our DFT code (2 atoms): 17 s on 16 vCPUs (AMD EPYC).", "G₀W₀ of a doped supercell in our DFT code (50 atoms): 74 s on 16 vCPUs (AMD EPYC)."]}